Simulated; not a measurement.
{"subject": "Diffusion of Mg along the Σ7 (321)[-111] symmetric tilt boundary of Cu (fcc)", "series": ["Solutes and the host's own atoms diffusing along the Σ7 (321)[-111] symmetric tilt boundary of Cu (fcc), in which the moving element changes", "Diffusion of Mg along grain boundaries of Cu (fcc), in which the boundary changes", "Diffusion of Mg along the Σ7 (321)[-111] symmetric tilt boundary of metals, in which the host changes"], "method": "Plane-wave PAW r²SCAN, at a cutoff of 450 eV, with no spin–orbit coupling, zero-point energy, tunnelling or entropy. The periodic cell has 200 sites and one defect, 9.1 Å from its images. Its size is fixed, as are the atoms at its second boundary, 12.2 Å away. The perfect crystal's cell has 108 sites, and meshes that are about as dense. A learned potential proposed the defect's forms and the hops between them, some of several atoms at once, within about 4.5 Å of the boundary. An optimiser of ours then relaxed on r²SCAN's forces the forms that might be lowest, and the forms and saddles of the lowest routes, aiming at 0.03 eV/Å, on 4 k-points and with a Gaussian smearing of 0.25 eV. Those runs had no spin. It passed by those of the host's hops that the potential, corrected by the case's DFT results, put about 0.3 eV or more under their route's top. Hops in which atoms pass from site to site in a ring round the cell were left out. Each relaxed hop was traced from end to end, in steps that move no atom by more than about 1 Å, so a short one may have no points but its ends and its top. No frequencies were calculated. Each energy is a single point on 26 k-points, with a search for lower electronic states, extrapolated from a smearing of 0.15 eV. There the program solves a few k-points and interpolates to the rest, and the search's trials take a coarser mesh. The other methods are such single points on r²SCAN's deciding structures, on 26 k-points, scaled to their own volume of Cu: PBEsol (360 eV, lengths × 0.9964) and RPBE (360 eV, lengths × 1.0269). Lengths, charges and moments are r²SCAN's. A route is a chain of hops that carries Mg on without end, at least partly along the named direction, and its migration barrier is its highest point over that defect's lowest form. A guest and its vacancy or extra atom travel together, within about half the cell's width, so routes on which they part are left out. Each activation energy counts from the lowest state in its own cell, so where the boundary binds the mover it can have a higher one than the crystal and still carry more. An activation energy adds the cost of forming that defect from the lowest state of Mg in the same cell, with the host's atoms taken from or given to the perfect crystal.", "known_errors": "In random cases without a gap, a second search, twice as hard and on another potential, changed the easiest direction's value by 0.03 eV on average (2% of the mean value), and by over 0.1 eV in 4 of 32, and the other direction's by 0.02 eV on average (1% of the mean value), and by over 0.1 eV in 3 of 32. In tests, mostly of metals' grain boundaries, a new search in a cell of about twice the area changed the easiest direction's value by 0.15 eV on average (8% of the mean value), and by over 0.1 eV in 7 of 12, and the other direction's by 0.13 eV on average (6% of the mean value), and by over 0.1 eV in 3 of 11. One ordered boundary or interface at 0 K isn't a real one, which is more disordered and has many routes.", "lab_check": "This sort missed its lab check, of activation energies in metals. Differences between guests in one metal were off by 0.41 eV, or 148% of their measured size. Differences between metals' self-diffusion were off by 0.50 eV, or 54% of their measured size. Most guests' measurements are of the triple product, which includes segregation, and were compared with the route's top over the guest in the perfect crystal. The median of three of our higher-energy boundaries stood for a polycrystal. Each was taken in its easiest direction, though a real polycrystal needs the harder ones too.", "clean_boundary": {"method": "r²SCAN", "crystal": "fcc", "sigma": 7, "disorientation_deg": 38.21, "energy_J_m2": 0.951, "excess_volume_A": 0.25, "work_of_separation_J_m2": 2.79, "roomiest_hole_radius_A": 1.97, "roomiest_hole_radius_in_the_bulk_A": 1.79, "repeat_in_coincidence_cells": 1, "found_by": "A search of 1,609 trials on interatomic potentials, ranked by the learned PET-MAD, varied the grains' slide, the boundary's number of atoms and its repeat, at the crystal's composition. r²SCAN relaxed the lowest candidates, and this is the lowest of those that ended soundly, or the simplest that ties with it."}, "in_the_perfect_crystal": [{"defect": "Mg on a site", "searched": {"PET-MAD": {"starts": 5, "forms": 1}, "r²SCAN": {"forms": 1}}, "forms": [{"form": "A", "Mg": {"neighbours_A": {"Cu": [2.58, 2.58, 2.58, 2.58, 2.58, 2.58, 2.58, 2.58, 2.58, 2.58, 2.58, 2.58]}, "next_atom_beyond_those_A": 3.57, "Voronoi_volume_A3": 12.2, "from_the_nearest_Cu_site_A": 0.0, "Bader_charge_e": 1.59}, "over_the_lowest_form_eV": {"r²SCAN": 0.0}}], "lowest_form_over_the_lowest_state_of_Mg_here_eV": {"r²SCAN": 0.0, "PBEsol": 0.0, "RPBE": 0.0}}, {"defect": "Mg in place of Cu, with one Cu vacancy", "searched": {"PET-MAD": {"starts": 20, "forms": 6, "paths": 9}, "r²SCAN": {"forms": 2, "paths": 2, "further_tops_looked_at": 1}}, "forms": [{"form": "A", "Mg": {"neighbours_A": {"Cu": [2.53, 2.53, 2.53, 2.53, 2.57, 2.57, 2.66, 2.66, 2.66, 2.66, 2.74]}, "next_atom_beyond_those_A": 3.36, "Voronoi_volume_A3": 13.7, "from_the_nearest_Cu_site_A": 0.22, "Bader_charge_e": 1.58}, "emptiest_Cu_site_before_it_was_emptied": {"neighbours_A": {"Cu": [2.53, 2.53, 2.53, 2.53, 2.53, 2.53, 2.53, 2.53, 2.53, 2.53, 2.53, 2.53]}, "next_atom_beyond_those_A": 3.58, "Voronoi_volume_A3": 11.4}, "nearest_atom_to_that_site_now_A": 2.31, "Mg_to_that_A": 2.31, "over_the_lowest_form_eV": {"r²SCAN": 0.0}}, {"form": "B", "Mg": {"neighbours_A": {"Cu": [2.57, 2.58, 2.58, 2.58, 2.58, 2.58, 2.58, 2.59, 2.59, 2.59, 2.59, 2.59]}, "next_atom_beyond_those_A": 3.55, "Voronoi_volume_A3": 12.2, "from_the_nearest_Cu_site_A": 0.02, "Bader_charge_e": 1.59}, "emptiest_Cu_site_before_it_was_emptied": {"neighbours_A": {"Cu": [2.53, 2.53, 2.53, 2.53, 2.53, 2.53, 2.53, 2.53, 2.53, 2.53, 2.53, 2.53]}, "next_atom_beyond_those_A": 3.58, "Voronoi_volume_A3": 11.4}, "nearest_atom_to_that_site_now_A": 2.46, "Mg_to_that_A": 4.36, "over_the_lowest_form_eV": {"r²SCAN": 0.14}}], "lowest_form_over_the_lowest_state_of_Mg_here_eV": {"r²SCAN": 1.02, "PBEsol": 1.09, "RPBE": 0.89}, "main_hops": [{"hop": 1, "between_forms": ["A", "A"], "atoms_that_move_A": [["Mg", 2.08]], "Mg_at_the_top": {"neighbours_A": {"Cu": [2.42, 2.42, 2.42, 2.42, 2.77, 2.77, 2.77, 2.77]}, "next_atom_beyond_those_A": 3.29, "Voronoi_volume_A3": 15.1, "Bader_charge_e": 1.58}, "top_over_its_two_ends_eV": {"r²SCAN": [0.35, 0.35]}, "top_over_the_lowest_form_eV": {"r²SCAN": 0.35}}, {"hop": 2, "between_forms": ["A", "B"], "atoms_that_move_A": [["Cu", 2.44]], "Cu_at_the_top": {"neighbours_A": {"Cu": [2.33, 2.34, 2.34, 2.34]}, "next_atom_beyond_those_A": 2.7, "Voronoi_volume_A3": 14.4, "Bader_charge_e": 0.04}, "top_over_its_two_ends_eV": {"r²SCAN": [0.77, 0.63]}, "top_over_the_lowest_form_eV": {"r²SCAN": 0.77}}], "lowest_route_in_any_direction": {"hops_in_a_repeat": 7, "repeat_A": 2.53, "highest_hop": 2, "migration_barrier_eV": {"r²SCAN": 0.77, "PBEsol": 0.79, "RPBE": 0.66}}}, {"defect": "Mg as an interstitial, or on a site beside an interstitial Cu atom", "not_calculated": "The learned potential put this defect's forms, and any routes that it found, over 1 eV above another's."}], "at_the_boundary": [{"defect": "Mg on a site", "searched": {"PET-MAD": {"starts": 35, "forms": 19}, "r²SCAN": {"forms": 1}}, "forms": [{"form": "A", "Mg": {"height_A": 0.61, "neighbours_A": {"Cu": [2.56, 2.62, 2.65, 2.65, 2.66, 2.68, 2.7, 2.71, 2.73, 2.91, 2.96, 2.97, 3.04, 3.23, 3.32, 3.36]}, "next_atom_beyond_those_A": 3.84, "Voronoi_volume_A3": 14.3, "from_the_nearest_Cu_site_A": 0.21, "Bader_charge_e": 1.6}, "over_the_lowest_form_eV": {"r²SCAN": 0.0}}], "lowest_form_over_the_lowest_state_of_Mg_here_eV": {"r²SCAN": 0.0, "PBEsol": 0.0, "RPBE": 0.0}}, {"defect": "Mg in place of Cu, with one Cu vacancy", "searched": {"PET-MAD": {"starts": 292, "forms": 212, "paths": 182}, "r²SCAN": {"forms": 9, "paths": 7, "further_tops_looked_at": 4}}, "forms": [{"form": "A", "Mg": {"height_A": 0.54, "neighbours_A": {"Cu": [2.57, 2.58, 2.72, 2.75, 2.75, 2.76, 2.76, 2.79, 2.84, 2.89, 2.91, 2.93, 3.04, 3.11]}, "next_atom_beyond_those_A": 3.54, "Voronoi_volume_A3": 15.1, "from_the_nearest_Cu_site_A": 0.39, "Bader_charge_e": 1.59}, "emptiest_Cu_site_before_it_was_emptied": {"height_A": 0.41, "neighbours_A": {"Cu": [2.31, 2.35, 2.36, 2.4, 2.44, 2.45, 2.46, 2.48, 2.61, 2.81]}, "next_atom_beyond_those_A": 3.28, "Voronoi_volume_A3": 11.3}, "nearest_atom_to_that_site_now_A": 2.01, "Mg_to_that_A": 2.16, "over_the_lowest_form_eV": {"r²SCAN": 0.0}}, {"form": "B", "Mg": {"height_A": 1.32, "neighbours_A": {"Cu": [2.47, 2.54, 2.55, 2.63, 2.63, 2.67, 2.7, 2.8, 2.82, 2.86, 3.0]}, "next_atom_beyond_those_A": 3.2, "Voronoi_volume_A3": 14.4, "from_the_nearest_Cu_site_A": 0.62, "Bader_charge_e": 1.58}, "emptiest_Cu_site_before_it_was_emptied": {"height_A": 0.66, "neighbours_A": {"Cu": [2.36, 2.43, 2.44, 2.45, 2.45, 2.5, 2.51, 2.51, 2.61, 2.69, 2.82]}, "next_atom_beyond_those_A": 3.4, "Voronoi_volume_A3": 11.8}, "nearest_atom_to_that_site_now_A": 2.04, "Mg_to_that_A": 2.12, "host_atoms_well_off_their_sites": 1, "over_the_lowest_form_eV": {"r²SCAN": 1.03}}, {"form": "C", "Mg": {"height_A": 0.74, "neighbours_A": {"Cu": [2.42, 2.46, 2.53, 2.53, 2.57, 2.57, 2.58, 2.59, 2.83, 2.88, 3.14]}, "next_atom_beyond_those_A": 3.51, "Voronoi_volume_A3": 13.3, "from_the_nearest_Cu_site_A": 0.14, "Bader_charge_e": 1.55}, "emptiest_Cu_site_before_it_was_emptied": {"height_A": 1.67, "neighbours_A": {"Cu": [2.31, 2.41, 2.44, 2.45, 2.47, 2.48, 2.49, 2.51, 2.51, 2.69, 2.79]}, "next_atom_beyond_those_A": 3.43, "Voronoi_volume_A3": 11.5}, "nearest_atom_to_that_site_now_A": 1.85, "Mg_to_that_A": 2.47, "over_the_lowest_form_eV": {"r²SCAN": 1.13}}], "lowest_form_over_the_lowest_state_of_Mg_here_eV": {"r²SCAN": 0.16, "PBEsol": 0.18, "RPBE": 0.14}, "main_hops": [{"hop": 1, "between_forms": ["one that isn't listed", "one that isn't listed"], "atoms_that_move_A": [["Cu", 2.52], ["Cu", 2.48]], "Cu_at_the_top": {"height_A": 0.4, "neighbours_A": {"Cu": [2.29, 2.43, 2.47, 2.51, 2.57, 2.64, 2.66, 2.67, 2.86], "Mg": [2.54]}, "next_atom_beyond_those_A": 3.32, "Voronoi_volume_A3": 12.8, "Bader_charge_e": -0.18}, "top_over_the_lowest_form_eV": {"r²SCAN": 1.18}}, {"hop": 2, "between_forms": ["B", "C"], "atoms_that_move_A": [["Mg", 2.1], ["Cu", 1.26]], "Mg_at_the_top": {"height_A": 0.87, "neighbours_A": {"Cu": [2.41, 2.46, 2.47, 2.53, 2.55, 2.72, 2.89, 2.89]}, "next_atom_beyond_those_A": 3.07, "Voronoi_volume_A3": 15.0, "Bader_charge_e": 1.57}, "top_over_its_two_ends_eV": {"r²SCAN": [0.23, 0.13]}, "top_over_the_lowest_form_eV": {"r²SCAN": 1.26}}], "lowest_route_along_[-111]": {"hops_in_a_repeat": 8, "repeat_A": {"[-111]": 2.06, "[1-45]": 3.86}, "highest_hop": 2, "migration_barrier_eV": {"r²SCAN": 1.26, "PBEsol": 1.3, "RPBE": 1.11}}, "lowest_route_along_[1-45]": {"hops_in_a_repeat": 8, "repeat_A": {"[-111]": 2.06, "[1-45]": 3.86}, "highest_hop": 2, "migration_barrier_eV": {"r²SCAN": 1.26, "PBEsol": 1.3, "RPBE": 1.11}}}, {"defect": "Mg as an interstitial, or on a site beside an interstitial Cu atom", "searched": {"PET-MAD": {"starts": 248, "forms": 73, "paths": 412}, "r²SCAN": {"forms": 4, "paths": 3, "further_tops_looked_at": 2}}, "forms": [{"form": "A", "Mg": {"height_A": 0.56, "neighbours_A": {"Cu": [2.57, 2.62, 2.63, 2.66, 2.68, 2.69, 2.72, 2.72, 2.72, 2.97, 3.0, 3.01, 3.05, 3.16, 3.27, 3.34]}, "next_atom_beyond_those_A": 3.89, "Voronoi_volume_A3": 14.4, "from_the_nearest_Cu_site_A": 0.25, "Bader_charge_e": 1.6}, "Cu_atom_farthest_off_a_site": {"height_A": 0.64, "neighbours_A": {"Cu": [2.2, 2.3, 2.31, 2.41, 2.43, 2.47, 2.48, 2.51, 2.61, 2.67]}, "next_atom_beyond_those_A": 3.15, "Voronoi_volume_A3": 10.9, "from_the_nearest_Cu_site_A": 1.49}, "Mg_to_that_A": 4.52, "host_atoms_well_off_their_sites": 2, "over_the_lowest_form_eV": {"r²SCAN": 0.0}}, {"form": "B", "Mg": {"height_A": 1.57, "neighbours_A": {"Cu": [2.45, 2.58, 2.59, 2.59, 2.59, 2.61, 2.61, 2.65, 2.66, 2.67, 2.69]}, "next_atom_beyond_those_A": 3.27, "Voronoi_volume_A3": 13.3, "from_the_nearest_Cu_site_A": 0.17, "Bader_charge_e": 1.58}, "Cu_atom_farthest_off_a_site": {"height_A": 0.62, "neighbours_A": {"Cu": [2.21, 2.3, 2.33, 2.39, 2.47, 2.48, 2.5, 2.53, 2.54, 2.68]}, "next_atom_beyond_those_A": 3.13, "Voronoi_volume_A3": 11.0, "from_the_nearest_Cu_site_A": 1.47}, "Mg_to_that_A": 3.27, "host_atoms_well_off_their_sites": 2, "over_the_lowest_form_eV": {"r²SCAN": 0.57}}, {"form": "C", "Mg": {"height_A": 1.57, "neighbours_A": {"Cu": [2.46, 2.57, 2.57, 2.59, 2.6, 2.61, 2.63, 2.63, 2.64, 2.67, 2.67]}, "next_atom_beyond_those_A": 3.22, "Voronoi_volume_A3": 13.1, "from_the_nearest_Cu_site_A": 0.13, "Bader_charge_e": 1.58}, "Cu_atom_farthest_off_a_site": {"height_A": 0.63, "neighbours_A": {"Cu": [2.21, 2.3, 2.33, 2.38, 2.43, 2.43, 2.44, 2.5, 2.55, 2.8]}, "next_atom_beyond_those_A": 3.16, "Voronoi_volume_A3": 10.8, "from_the_nearest_Cu_site_A": 1.49}, "Mg_to_that_A": 3.22, "host_atoms_well_off_their_sites": 2, "over_the_lowest_form_eV": {"r²SCAN": 0.59}}, {"form": "D", "Mg": {"height_A": 1.39, "neighbours_A": {"Cu": [2.25, 2.44, 2.45, 2.5, 2.54, 2.54, 2.62, 2.73, 2.74, 2.8]}, "next_atom_beyond_those_A": 3.03, "Voronoi_volume_A3": 12.6, "from_the_nearest_Cu_site_A": 0.59, "Bader_charge_e": 1.57}, "Cu_atom_farthest_off_a_site": {"height_A": 0.78, "neighbours_A": {"Mg": [2.25], "Cu": [2.26, 2.26, 2.36, 2.42, 2.43, 2.49, 2.56, 2.6, 2.71]}, "next_atom_beyond_those_A": 3.06, "Voronoi_volume_A3": 10.6, "from_the_nearest_Cu_site_A": 1.66}, "Mg_to_that_A": 2.25, "host_atoms_well_off_their_sites": 1, "over_the_lowest_form_eV": {"r²SCAN": 0.84}}], "lowest_form_over_the_lowest_state_of_Mg_here_eV": {"r²SCAN": 0.44, "PBEsol": 0.48, "RPBE": 0.4}, "main_hops": [{"hop": 1, "between_forms": ["B", "D"], "atoms_that_move_A": [["Cu", 2.66], ["Mg", 2.48], ["Cu", 1.49], ["Cu", 1.48]], "Mg_at_the_top": {"height_A": 1.49, "neighbours_A": {"Cu": [2.36, 2.36, 2.49, 2.6, 2.6, 2.64, 2.69, 2.72, 2.75]}, "next_atom_beyond_those_A": 3.07, "Voronoi_volume_A3": 13.6, "Bader_charge_e": 1.57}, "top_over_its_two_ends_eV": {"r²SCAN": [0.61, 0.34]}, "top_over_the_lowest_form_eV": {"r²SCAN": 1.18}}, {"hop": 2, "between_forms": ["B", "C"], "atoms_that_move_A": [["Cu", 2.27], ["Cu", 2.23], ["Cu", 0.92], ["Cu", 0.9]], "Cu_at_the_top": {"height_A": 0.68, "neighbours_A": {"Cu": [2.25, 2.29, 2.29, 2.47, 2.53, 2.54, 2.58], "Mg": [2.61]}, "next_atom_beyond_those_A": 3.07, "Voronoi_volume_A3": 12.6, "Bader_charge_e": -0.16}, "top_over_its_two_ends_eV": {"r²SCAN": [0.71, 0.69]}, "top_over_the_lowest_form_eV": {"r²SCAN": 1.29}}], "lowest_route_along_[-111]": {"hops_in_a_repeat": 3, "repeat_A": {"[-111]": 2.06, "[1-45]": 3.86}, "highest_hop": 2, "migration_barrier_eV": {"r²SCAN": 1.29, "PBEsol": 1.35, "RPBE": 1.12}}, "lowest_route_along_[1-45]": {"hops_in_a_repeat": 3, "repeat_A": {"[-111]": 2.06, "[1-45]": 3.86}, "highest_hop": 2, "migration_barrier_eV": {"r²SCAN": 1.29, "PBEsol": 1.35, "RPBE": 1.12}}}], "result": {"in the perfect crystal": {"carried_in_r²SCAN_by": "Mg in place of Cu, with one Cu vacancy", "activation_energy_eV": {"r²SCAN": 1.79, "PBEsol": 1.88, "RPBE": 1.54}}, "along [-111]": {"carried_in_r²SCAN_by": "Mg in place of Cu, with one Cu vacancy", "activation_energy_eV": {"r²SCAN": 1.42, "PBEsol": 1.48, "RPBE": 1.25}}, "along [1-45]": {"carried_in_r²SCAN_by": "Mg in place of Cu, with one Cu vacancy", "activation_energy_eV": {"r²SCAN": 1.42, "PBEsol": 1.48, "RPBE": 1.25}}, "segregation_energy_eV_negative_if_bound": {"r²SCAN": -0.65, "PBEsol": -0.68, "RPBE": -0.56}, "easiest_top_over_the_lowest_state_in_the_perfect_crystal_eV": {"r²SCAN": 0.77, "PBEsol": 0.8, "RPBE": 0.68}, "easiest_direction_less_the_perfect_crystal_eV": {"r²SCAN": -0.37, "PBEsol": -0.4, "RPBE": -0.3}, "agreement": "The methods agree on the sign. In r²SCAN, PBEsol and RPBE the activation energy is lower along the boundary. They span 0.10 eV, or 25% of the largest.", "with_the_segregation_energy_counted": {"about": "That difference plus the segregation energy is the change in the activation energy of the flux of Mg, while it's dilute and in equilibrium with the perfect crystal. A strongly bound one soon fills its sites, and then gains less.", "easiest_direction_less_the_perfect_crystal_eV": {"r²SCAN": -1.02, "PBEsol": -1.08, "RPBE": -0.86}, "agreement": "The methods agree on the sign. In r²SCAN, PBEsol and RPBE that flux has a lower activation energy along the boundary. They span 0.22 eV, or 20% of the largest."}, "log10_rates": {"about": "The common logarithm of (kT/h) exp(−E/kT), per second, with that activation energy as E. The prefactor is assumed, and entropies and correlation are left out, so it may be off by a few powers of ten.", "at_100_C": {"easiest direction": {"r²SCAN": -6.3, "PBEsol": -7.1, "RPBE": -4.0, "spread": 3.1}, "perfect crystal": {"r²SCAN": -11.3, "PBEsol": -12.5, "RPBE": -7.9, "spread": 4.6}}, "at_400_C": {"easiest direction": {"r²SCAN": 2.5, "PBEsol": 2.1, "RPBE": 3.8, "spread": 1.7}, "perfect crystal": {"r²SCAN": -0.3, "PBEsol": -0.9, "RPBE": 1.6, "spread": 2.5}}}}, "structures": {"of": "Mg in place of Cu, with one Cu vacancy, at the boundary, relaxed in r²SCAN", "cell_A": [[8.2576, -3.8621, 0.0], [8.2576, 7.7243, 0.0], [0.0, 0.0, 24.3917]], "boundary_at_z_A": 12.2, "symbols": "Cu Cu Cu Cu Cu Cu Cu Cu Cu Cu Cu Cu Cu Cu Cu Cu Cu Cu Cu Cu Cu Cu Cu Cu Cu Cu Cu Cu Cu Cu Cu Cu Cu Cu Cu Cu Cu Cu Cu Cu Cu Cu Cu Cu Cu Cu Cu Cu Cu Cu Cu Cu Cu Cu Cu Cu Cu Cu Cu Cu Cu Cu Cu Cu Cu Cu Cu Cu Cu Cu Cu Cu Cu Cu Cu Cu Cu Cu Cu Cu Cu Cu Cu Cu Cu Cu Cu Cu Cu Cu Cu Cu Cu Cu Cu Cu Cu Cu Cu Cu Cu Cu Cu Cu Cu Cu Cu Cu Cu Cu Cu Cu Cu Cu Cu Cu Cu Cu Cu Cu Cu Cu Cu Cu Cu Cu Cu Cu Cu Cu Cu Cu Cu Cu Cu Cu Cu Cu Cu Cu Cu Cu Cu Cu Cu Cu Cu Cu Cu Cu Cu Cu Cu Cu Cu Cu Cu Cu Cu Cu Cu Cu Cu Cu Cu Cu Cu Cu Cu Cu Cu Cu Cu Cu Cu Cu Cu Cu Cu Cu Cu Cu Cu Cu Cu Cu Cu Cu Cu Cu Cu Cu Cu Cu Cu Cu Cu Cu Mg", "lowest_form_A": [[3.16, 2.96, 0.66], [1.23, 4.42, 1.05], [1.23, 1.7, 1.67], [-0.83, 3.09, 1.84], [2.9, 2.94, 22.71], [2.79, 5.34, 23.58], [-1.18, 4.05, 23.87], [0.8, 2.63, 23.99], [9.36, 2.96, 0.66], [7.43, 4.42, 1.05], [7.43, 1.7, 1.67], [5.36, 3.09, 1.84], [9.1, 2.94, 22.71], [8.98, 5.34, 23.58], [5.01, 4.05, 23.87], [6.99, 2.63, 23.99], [7.29, 6.82, 0.66], [5.36, 8.28, 1.05], [5.36, 5.57, 1.67], [3.3, 6.95, 1.84], [7.03, 6.8, 22.71], [6.92, 9.2, 23.58], [2.94, 7.92, 23.87], [4.93, 6.49, 23.99], [13.49, 6.82, 0.66], [11.56, 8.28, 1.05], [11.56, 5.57, 1.67], [9.49, 6.95, 1.84], [13.23, 6.8, 22.71], [13.11, 9.2, 23.58], [9.14, 7.92, 23.87], [11.12, 6.49, 23.99], [3.3, 4.55, 2.5], [1.25, 5.94, 3.01], [1.21, 3.45, 3.42], [-0.84, 4.78, 3.96], [-0.84, 2.33, 4.38], [3.27, 3.73, 4.9], [1.21, 5.1, 5.38], [1.2, 2.61, 5.82], [-0.87, 3.97, 6.32], [3.26, 5.38, 6.83], [1.2, 6.77, 7.28], [1.18, 4.25, 7.76], [1.17, 1.77, 8.19], [-0.9, 3.13, 8.74], [3.22, 4.58, 9.26], [1.19, 5.96, 9.6], [1.16, 3.35, 10.14], [-0.92, 4.81, 10.52], [3.21, 3.73, 11.69], [1.18, 5.1, 11.77], [-1.12, 4.79, 12.87], [0.93, 3.33, 13.29], [0.87, 6.0, 13.87], [2.94, 4.61, 14.08], [-1.19, 3.14, 14.65], [0.86, 1.77, 15.22], [0.87, 4.27, 15.64], [2.93, 2.94, 16.16], [2.92, 5.39, 16.57], [-1.21, 3.98, 17.07], [0.86, 2.63, 17.58], [0.86, 5.11, 18.01], [2.92, 3.75, 18.51], [-1.21, 2.35, 19.0], [0.85, 0.96, 19.47], [0.84, 3.47, 19.95], [0.85, 5.96, 20.38], [2.91, 4.59, 20.9], [-1.2, 3.16, 21.45], [0.83, 1.77, 21.8], [0.84, 4.36, 22.33], [9.49, 4.54, 2.51], [7.44, 5.94, 3.01], [7.4, 3.45, 3.42], [5.35, 4.79, 3.96], [5.36, 2.34, 4.39], [9.47, 3.72, 4.9], [7.41, 5.1, 5.37], [7.4, 2.61, 5.83], [5.34, 3.99, 6.34], [9.46, 5.37, 6.81], [7.39, 6.77, 7.26], [7.39, 4.27, 7.77], [7.37, 1.77, 8.19], [5.31, 3.16, 8.73], [9.43, 4.58, 9.28], [7.38, 5.98, 9.61], [7.37, 3.38, 10.12], [5.29, 4.84, 10.52], [5.41, 2.45, 11.44], [9.41, 3.67, 11.68], [7.42, 5.06, 11.78], [5.09, 4.82, 12.86], [7.04, 3.31, 13.27], [7.05, 6.02, 13.86], [9.1, 4.61, 14.06], [5.0, 3.18, 14.69], [7.04, 1.77, 15.21], [7.07, 4.28, 15.62], [9.13, 2.94, 16.14], [9.13, 5.38, 16.58], [5.0, 4.01, 17.07], [7.05, 2.62, 17.56], [7.06, 5.11, 18.01], [9.12, 3.74, 18.5], [4.99, 2.35, 18.98], [7.04, 0.95, 19.45], [7.04, 3.46, 19.95], [7.05, 5.96, 20.38], [9.1, 4.58, 20.9], [4.99, 3.16, 21.44], [7.02, 1.76, 21.79], [7.04, 4.36, 22.32], [7.42, 8.41, 2.5], [5.38, 9.81, 3.02], [5.34, 7.31, 3.42], [3.29, 8.64, 3.96], [3.29, 6.2, 4.4], [7.4, 7.58, 4.89], [5.34, 8.96, 5.39], [5.33, 6.48, 5.84], [3.28, 7.84, 6.35], [7.38, 9.23, 6.8], [5.32, 10.62, 7.31], [5.32, 8.13, 7.82], [5.32, 5.67, 8.22], [3.28, 7.02, 8.78], [7.34, 8.43, 9.25], [5.3, 9.81, 9.73], [5.33, 7.34, 10.3], [3.27, 8.68, 10.57], [3.34, 6.27, 11.43], [7.38, 7.46, 11.72], [5.08, 9.8, 13.59], [3.01, 8.61, 12.87], [5.11, 7.33, 12.96], [7.11, 8.45, 14.1], [2.96, 7.02, 14.65], [4.98, 5.68, 15.17], [5.03, 8.14, 15.51], [7.07, 6.79, 16.15], [7.05, 9.24, 16.58], [2.95, 7.86, 17.05], [4.99, 6.5, 17.54], [5.0, 8.98, 17.97], [7.05, 7.61, 18.52], [2.93, 6.22, 18.98], [4.98, 4.83, 19.45], [4.98, 7.33, 19.94], [4.98, 9.82, 20.37], [7.03, 8.45, 20.91], [2.93, 7.02, 21.44], [4.96, 5.63, 21.79], [4.97, 8.22, 22.32], [13.62, 8.41, 2.51], [11.57, 9.81, 3.01], [11.53, 7.31, 3.42], [9.48, 8.64, 3.95], [9.49, 6.19, 4.38], [13.59, 7.58, 4.91], [11.53, 8.96, 5.37], [11.53, 6.47, 5.83], [9.46, 7.84, 6.31], [13.57, 9.23, 6.82], [11.51, 10.63, 7.26], [11.51, 8.12, 7.75], [11.51, 5.64, 8.22], [9.44, 7.0, 8.71], [13.53, 8.43, 9.26], [11.5, 9.84, 9.58], [11.47, 7.25, 10.14], [9.39, 8.62, 10.52], [9.58, 6.23, 11.45], [13.4, 7.64, 11.68], [11.44, 9.04, 11.76], [9.26, 8.6, 12.89], [11.24, 7.17, 13.21], [11.22, 9.86, 13.89], [13.25, 8.45, 14.07], [9.15, 7.0, 14.7], [11.2, 5.63, 15.16], [11.2, 8.12, 15.62], [13.26, 6.77, 16.04], [13.23, 9.24, 16.56], [9.13, 7.86, 17.09], [11.19, 6.48, 17.54], [11.18, 8.97, 18.01], [13.24, 7.6, 18.48], [9.12, 6.21, 18.99], [11.18, 4.82, 19.44], [11.17, 7.33, 19.94], [11.18, 9.82, 20.38], [13.23, 8.44, 20.89], [9.12, 7.02, 21.45], [11.15, 5.63, 21.79], [11.17, 8.22, 22.32], [-0.99, 2.31, 11.66]], "top_of_the_easiest_route_A": [[3.16, 2.96, 0.66], [1.23, 4.42, 1.05], [1.23, 1.7, 1.67], [-0.83, 3.09, 1.84], [2.9, 2.94, 22.71], [2.79, 5.34, 23.58], [-1.18, 4.05, 23.87], [0.8, 2.63, 23.99], [9.36, 2.96, 0.66], [7.43, 4.42, 1.05], [7.43, 1.7, 1.67], [5.36, 3.09, 1.84], [9.1, 2.94, 22.71], [8.98, 5.34, 23.58], [5.01, 4.05, 23.87], [6.99, 2.63, 23.99], [7.29, 6.82, 0.66], [5.36, 8.28, 1.05], [5.36, 5.57, 1.67], [3.3, 6.95, 1.84], [7.03, 6.8, 22.71], [6.92, 9.2, 23.58], [2.94, 7.92, 23.87], [4.93, 6.49, 23.99], [13.49, 6.82, 0.66], [11.56, 8.28, 1.05], [11.56, 5.57, 1.67], [9.49, 6.95, 1.84], [13.23, 6.8, 22.71], [13.11, 9.2, 23.58], [9.14, 7.92, 23.87], [11.12, 6.49, 23.99], [3.32, 4.54, 2.5], [1.28, 5.94, 3.01], [1.25, 3.44, 3.42], [-0.79, 4.77, 3.95], [-0.77, 2.32, 4.38], [3.35, 3.7, 4.9], [1.3, 5.07, 5.37], [1.3, 2.59, 5.82], [-0.75, 3.96, 6.33], [3.37, 5.34, 6.8], [1.31, 6.72, 7.27], [1.34, 4.23, 7.77], [1.34, 1.75, 8.19], [-0.71, 3.11, 8.72], [3.4, 4.54, 9.28], [1.36, 5.91, 9.62], [1.36, 3.33, 10.18], [-0.63, 4.71, 10.62], [-0.66, 2.23, 11.21], [3.42, 3.51, 11.66], [1.68, 5.1, 11.86], [-1.31, 3.29, 14.56], [0.78, 3.18, 12.98], [2.66, 4.57, 14.07], [0.7, 1.82, 15.13], [0.68, 4.34, 15.51], [2.73, 2.95, 16.14], [2.75, 5.4, 16.54], [-1.33, 4.04, 17.04], [0.72, 2.66, 17.53], [0.74, 5.14, 17.96], [2.8, 3.77, 18.5], [-1.31, 2.38, 18.97], [0.76, 0.98, 19.45], [0.77, 3.49, 19.93], [0.79, 5.97, 20.36], [2.85, 4.6, 20.91], [-1.24, 3.17, 21.43], [0.79, 1.78, 21.79], [0.82, 4.36, 22.32], [9.51, 4.54, 2.5], [7.47, 5.94, 3.01], [7.44, 3.44, 3.42], [5.4, 4.77, 3.95], [5.42, 2.32, 4.39], [9.53, 3.7, 4.89], [7.48, 5.07, 5.37], [7.49, 2.58, 5.82], [5.43, 3.95, 6.32], [9.56, 5.34, 6.79], [7.51, 6.72, 7.26], [7.51, 4.22, 7.76], [7.52, 1.73, 8.22], [5.47, 3.12, 8.74], [9.56, 4.52, 9.21], [7.54, 5.9, 9.62], [7.53, 3.32, 10.14], [5.48, 4.77, 10.6], [5.62, 2.33, 11.36], [9.56, 3.62, 11.61], [7.62, 5.03, 11.84], [4.79, 4.98, 12.9], [6.63, 3.59, 13.39], [6.9, 6.07, 13.82], [8.95, 4.56, 13.99], [4.73, 3.25, 14.75], [6.8, 1.9, 15.29], [6.91, 4.36, 15.67], [8.96, 2.94, 16.01], [8.98, 5.4, 16.56], [4.85, 4.04, 17.11], [6.93, 2.68, 17.6], [6.94, 5.17, 18.03], [9.01, 3.76, 18.47], [4.88, 2.38, 19.01], [6.96, 0.98, 19.44], [6.97, 3.5, 19.96], [6.98, 5.98, 20.38], [9.05, 4.6, 20.89], [4.96, 3.17, 21.44], [6.98, 1.77, 21.79], [7.01, 4.37, 22.33], [7.44, 8.4, 2.5], [5.41, 9.8, 3.01], [5.38, 7.3, 3.42], [3.34, 8.63, 3.94], [3.35, 6.18, 4.38], [7.47, 7.56, 4.89], [5.42, 8.94, 5.36], [5.42, 6.44, 5.81], [3.36, 7.81, 6.3], [7.51, 9.21, 6.8], [5.46, 10.61, 7.27], [5.45, 8.1, 7.72], [5.45, 5.6, 8.2], [3.39, 6.98, 8.69], [7.54, 8.37, 9.2], [5.5, 9.79, 9.58], [5.48, 7.25, 10.06], [3.37, 8.67, 10.48], [3.57, 6.35, 11.25], [7.38, 7.45, 11.65], [5.42, 8.96, 11.78], [2.96, 8.7, 12.83], [4.87, 7.31, 13.32], [4.9, 9.92, 13.84], [6.96, 8.55, 13.99], [2.71, 6.99, 14.57], [4.8, 5.71, 15.23], [4.86, 8.18, 15.62], [6.92, 6.86, 16.13], [6.92, 9.32, 16.52], [2.79, 7.85, 17.03], [4.87, 6.52, 17.57], [4.88, 9.01, 17.98], [6.95, 7.66, 18.49], [2.83, 6.23, 18.98], [4.89, 4.84, 19.47], [4.9, 7.35, 19.94], [4.91, 9.83, 20.37], [6.98, 8.46, 20.9], [2.89, 7.03, 21.43], [4.92, 5.64, 21.8], [4.94, 8.23, 22.33], [13.64, 8.4, 2.5], [11.6, 9.8, 3.01], [11.58, 7.3, 3.42], [9.53, 8.63, 3.95], [9.54, 6.18, 4.38], [13.67, 7.57, 4.9], [11.62, 8.94, 5.38], [11.62, 6.45, 5.81], [9.57, 7.81, 6.32], [13.7, 9.21, 6.83], [11.65, 10.6, 7.28], [11.66, 8.09, 7.76], [11.65, 5.61, 8.16], [9.61, 6.96, 8.71], [13.75, 8.4, 9.31], [11.69, 9.77, 9.61], [11.7, 7.2, 10.11], [9.64, 8.62, 10.52], [9.67, 6.24, 11.31], [13.88, 7.54, 11.78], [11.79, 8.85, 11.81], [9.18, 8.52, 12.82], [11.1, 7.2, 13.3], [11.06, 9.83, 13.82], [13.21, 8.58, 13.99], [8.98, 7.02, 14.69], [11.02, 5.61, 15.18], [11.06, 8.15, 15.61], [13.12, 6.86, 16.1], [13.06, 9.29, 16.61], [8.99, 7.9, 17.05], [11.06, 6.5, 17.53], [11.05, 8.99, 18.02], [13.13, 7.63, 18.49], [9.03, 6.24, 18.98], [11.09, 4.83, 19.43], [11.09, 7.34, 19.94], [11.1, 9.83, 20.39], [13.17, 8.46, 20.9], [9.08, 7.03, 21.43], [11.11, 5.63, 21.79], [11.14, 8.22, 22.33], [-0.44, 5.39, 13.07]]}, "run_times": ["search for forms and paths on the learned potential PET-MAD, 16 runs (107 to 201 atoms): 2 to 4,138 s each on 8 vCPUs (AMD EPYC, AMD EPYC 9755).", "search for forms and paths on the learned potential PET-MAD, 2 runs (199 to 201 atoms): 4,173 to 6,970 s each on 16 vCPUs (AMD EPYC 9755).", "force constants on the learned potential PET-MAD, from which DFT's optimiser starts, 11 runs (199 to 201 atoms): 98 to 344 s each on 8 vCPUs (AMD EPYC 9755).", "r²SCAN relaxations of forms, paths and saddles in the DFT code, 13 runs (199 to 201 atoms): 11 to 73 s each on one H100.", "r²SCAN single point, with a search for lower electronic states, in the DFT code, 18 runs (107 to 201 atoms): 37 to 89 s each on one H100.", "PBEsol stresses of the perfect crystal, for its lattice, in the DFT code (1 atoms): 4 s on 16 vCPUs (AMD EPYC).", "PBEsol single point, with a search for lower electronic states, in the DFT code, 6 runs (199 to 201 atoms): 31 to 48 s each on one H100.", "RPBE stresses of the perfect crystal, for its lattice, in the DFT code (1 atoms): 5 s on 16 vCPUs (AMD EPYC).", "RPBE single point, with a search for lower electronic states, in the DFT code, 5 runs (199 to 201 atoms): 33 to 40 s each on one H100.", "RPBE single point, with a search for lower electronic states, in the DFT code (200 atoms): 35 s on one H200.", "r²SCAN relaxations of forms, paths and saddles in the DFT code, 5 runs (107 to 108 atoms): 139 to 314 s each on 8 vCPUs (AMD EPYC, AMD EPYC 9755, Intel Xeon).", "PBEsol single point, with a search for lower electronic states, in the DFT code, 4 runs (107 to 108 atoms): 311 to 747 s each on 8 vCPUs (AMD EPYC, AMD EPYC 9755).", "RPBE single point, with a search for lower electronic states, in the DFT code, 4 runs (107 to 108 atoms): 339 to 674 s each on 8 vCPUs (AMD EPYC, AMD EPYC 9755).", "r²SCAN single point, with a search for lower electronic states, in the DFT code (108 atoms): 371 s on 16 vCPUs (AMD EPYC)."]}